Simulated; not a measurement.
{"film": "amorphous In–Zn oxide (In:Zn = 1:3)", "defect": "one added H", "method": "Plane-wave PAW DFT in VASP 6.6.1, with the potentials In_d, Ga_d_GW, Zn, O and H, at 450 eV, in a periodic amorphous cell of about 72 metal atoms, made self-consistent at the one k-point (¼, ¼, ¼). Each run begins with a rough one in PBEsol, which in a charged cell gives a BRMIX warning, as it starts from neutral atoms. Every run is a single point at a structure that r²SCAN relaxed in our DFT code, in a cell that a learned potential had quenched. A defect's structure is a minimum from a search about one site. It needn't be the lowest there, nor its charge the stable one. The cell has one defect for about 100 O, and a uniform background cancels any charge. Its O are matched to the perfect film's by the least movement, which also names any vacant site, and a distance from the defect is from the nearest of that site and its H. r²SCAN and LAK are meta-GGAs, and HSE06 is a screened hybrid. A quadrupole coupling, as NMR sees it, is C_Q = eQV_zz/h, where V_zz is the largest principal value in size of the electric field gradient at the nucleus, with the atoms at rest and no spin. η is that tensor's asymmetry, from 0 to 1, and near 1 the sign of C_Q means little. Q is 2.85783 for ²H, −25.58 for ¹⁷O, 772 for ¹¹⁵In, 107 for ⁷¹Ga and 122 for ⁶⁷Zn, in mb (Pyykkö, Mol. Phys. 116, 1328, 2018), the last good to 8%. The cores are frozen, so their polarisation is left out. The atoms described are any H, any hydroxyl's O, the nearest metal to any H on metal and, where electrons are trapped, the nearby metal or pair of metals whose spheres gain most s electrons in r²SCAN. Beside an H, those must also match the metals that hold the electrons in our DFT code. If that leaves no O or no metal, the most changed one is added, which is that within 4 Å whose 1s level the defect moves most, up or down. In, Ga and Zn count as bonded to O within 2.65, 2.35 and 2.5 Å, and to H within 2.45, 2.2 and 2.25, and H to O within 1.3.", "film's_making": "The film is modelled by 7 cubic, periodic and stoichiometric cells of 153 atoms, with no surface and no hydrogen of their own. A learned potential cooled each from a melt, at 30 K/ps from 1,900 to 700 K, at no pressure. Most compositions were cooled more slowly, but those like this one then tend to crystallise. 3 more of this film's cells were dropped for beginning to crystallise. r²SCAN relaxed the cells to zero pressure, though a cube keeps a shear stress of about 1 GPa, and aged them: it put a vacancy (neutral, and +2) or a proton at each O, or a hydride beside each metal atom, relaxed, undid that and relaxed again, and kept any form that was over 0.04 eV lower with no O–O or metal–metal bond. A wider search can still find lower ones. A sputtered or ALD film isn't made so, and its structure may differ.", "known_errors": "Against PySCF's r²SCAN with all electrons in 11 small molecules, the gradients at In, Ga and Zn were on average 10 to 12% too small with the usual potentials, and 2 to 4% with semicore ones, which free the next s and p shells. With either they were about 4% too small at O, and 3% too large at H. In four cells of amorphous InGaZnO₄, semicore potentials raised In's by 10%, Ga's by 9% and Zn's by 4%. No value here is corrected for that. In five defects' cells with the usual potentials, a cutoff of 600 eV or four k-points moved an element's in r²SCAN by under 1% on average. No larger cell was tried, and no second code has repeated a film.", "lab_check": "Against seven measured couplings of Zn, Ga and O in crystalline oxides and hydroxides, r²SCAN's median miss was 20%, which misses our bar of 15%, LAK's 20% and HSE06's 18%. r²SCAN's were 20 to 26% too small at three Ga, 43% at the one Zn, and up to 17% too large at three O. With semicore potentials, which we tried afterwards, its median miss was 18%. We found none at In or H, or in a film.", "series": "Quadrupole couplings: added H atoms in amorphous In–Zn oxide (In:Zn = 1:3)", "cell": {"name": "cell 1, site 91", "atoms_with_no_defect": "In18 Zn54 O81", "side_Å": 12.35, "film's_density_g/cm³": 6.03}, "charge": "−1", "hydrogen_is": "H on metal", "atoms_within_4_Å_of_the_defect_or_described_below,_by_their_numbers_in_this_cell,_xyz_in_Å": "H 153: 0.00 0.00 0.00; Zn 61: 0.29 0.18 1.63; Zn 47: 0.06 -1.60 -0.59; O 107: -1.87 -1.55 0.30; O 75: 2.23 0.43 1.17; Zn 37: -0.71 0.40 -2.48; Zn 51: 2.50 0.44 -0.76; Zn 70: -2.65 0.23 0.15; O 96: -1.94 1.36 -1.34; O 101: 1.28 0.67 -2.44; O 91: 2.24 -1.52 -1.05; O 102: -1.14 -1.57 -2.27; O 138: -0.13 1.96 2.38; O 110: 0.53 -1.38 2.82; O 108: 0.57 3.21 -0.64; Zn 56: 1.02 3.10 1.21; O 105: 0.32 -3.48 -0.30; Zn 52: -1.27 3.17 -1.06; Zn 40: 2.47 -1.29 2.25; Zn 29: -2.05 2.25 1.92; Zn 54: 0.43 -3.22 1.83; Zn 53: 1.24 2.67 -2.37; Zn 59: 2.11 -1.18 -2.95; O 90: -3.22 0.75 1.94; In 16: -3.01 -2.21 -1.39", "about_this_form": ["This form came from a search for H on metal, which usually isn't the lowest at this charge: in r²SCAN a hydroxyl beside a metal–metal bond is often lower."], "nuclei": [{"nucleus": "²H of atom 153", "is": "an H on metal", "neighbours_(and_how_many_O_each_metal_has)": "Zn at 1.67 Å (3 O), Zn at 1.71 Å (4 O); nearest O at 2.44 and 2.55 Å", "C_Q_MHz": {"r²SCAN": 0.05, "LAK": 0.051, "HSE06": 0.053}, "η": {"r²SCAN": 0.52, "LAK": 0.51, "HSE06": 0.54}}, {"nucleus": "¹⁷O of atom 107", "is": "the most changed O within 4 Å", "neighbours_(and_how_many_O_each_metal_has)": "Zn at 1.90 Å (4 O), Zn at 1.95 Å (4 O), Zn at 2.13 Å (4 O), In at 2.15 Å (6 O)", "from_the_defect_Å": 2.44, "in_the_perfect_film": "Zn at 1.98 Å (4 O), Zn at 1.99 Å (4 O), Zn at 2.01 Å (4 O), Zn at 2.02 Å (4 O)", "moved_from_there_Å": 1.09, "in_the_perfect_film_in_r²SCAN": {"C_Q_MHz": -2.33, "η": 0.62}, "C_Q_MHz": {"r²SCAN": -1.04, "LAK": -1.02, "HSE06": -1.06}, "η": {"r²SCAN": 0.59, "LAK": 0.5, "HSE06": 0.54}}, {"nucleus": "⁶⁷Zn of atom 61", "is": "the nearest metal to an H on metal", "neighbours": "O at 1.97, 1.98 and 2.01 Å; H at 1.67 Å; nearest metal Zn at 2.69 Å", "from_the_defect_Å": 1.67, "in_the_perfect_film": "O at 1.97, 1.98, 1.99 and 2.00 Å; nearest metal Zn at 2.72 Å", "moved_from_there_Å": 0.42, "in_the_perfect_film_in_r²SCAN": {"C_Q_MHz": -14.9, "η": 0.94}, "C_Q_MHz": {"r²SCAN": 11.3, "LAK": 11.9, "HSE06": 11.6}, "η": {"r²SCAN": 0.36, "LAK": 0.34, "HSE06": 0.36}}], "other_atoms_within_4_Å": {"columns": "the atom (and its neighbours), its distance from the defect in Å, C_Q in MHz in the perfect film in r²SCAN, the same here in r²SCAN, LAK and HSE06, and η here in r²SCAN", "rows": ["Zn 47 (4 O and 1 H, was 4 O) 1.71 14.6 -20.9 -21.6 -21.9 0.76", "O 75 (Zn4) 2.55 1.38 -1.33 -1.30 -1.34 0.75", "Zn 37 (4 O) 2.60 -21.6 18.9 19.4 -19.3 0.96", "Zn 51 (4 O) 2.65 26.4 27.7 28.2 28.2 0.30", "Zn 70 (4 O) 2.66 18.0 14.3 14.7 14.7 0.47", "O 96 (Zn4) 2.72 2.06 -2.33 -2.29 -2.35 0.96", "O 101 (Zn5, was Zn4) 2.84 -1.65 1.88 1.78 1.88 0.90", "O 91 (InZn3) 2.91 -3.52 -2.92 -2.74 -3.11 0.25", "O 102 (In2Zn2) 2.99 -3.61 -2.82 -2.72 -2.90 0.83", "O 138 (InZn3) 3.09 1.40 -1.76 -1.65 -1.89 0.87", "O 110 (Zn4) 3.19 -1.83 1.78 1.67 1.83 0.77", "O 108 (Zn3) 3.32 -3.78 -4.05 -3.85 4.22 1.00", "Zn 56 (4 O) 3.48 16.8 16.2 16.5 16.6 0.46", "O 105 (Zn4) 3.51 -2.16 -2.71 -2.65 -2.75 0.74", "Zn 52 (4 O) 3.58 -15.2 -14.4 -14.5 -15.1 0.56", "Zn 40 (4 O) 3.58 24.4 -23.1 -23.4 -24.2 0.97", "Zn 29 (4 O) 3.60 -11.2 -12.7 -12.9 -13.3 0.75", "Zn 54 (5 O) 3.73 13.9 8.9 9.1 9.1 0.48", "Zn 53 (4 O) 3.78 15.9 15.6 15.8 16.0 0.68", "Zn 59 (4 O) 3.81 20.9 21.7 22.1 22.1 0.79", "O 90 (Zn4) 3.83 -2.33 -2.36 -2.32 -2.42 0.70", "In 16 (6 O, was 4 O) 3.99 138 -182 -182 -194 0.90"]}, "run_times": ["r²SCAN ground state, with core levels and field gradients, in VASP, 2 runs (153 to 154 atoms): 464 to 599 s each on 16 vCPUs (AMD EPYC).", "LAK ground state, with core levels and field gradients, in VASP (154 atoms): 663 s on 16 vCPUs (AMD EPYC).", "HSE06 ground state, with core levels and field gradients, in VASP (154 atoms): 2,765 s on 16 vCPUs (AMD EPYC)."]}